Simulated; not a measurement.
{"formula": "Mn2ScTaO6", "space_group": "P2_1/c", "property": "magnetocrystalline anisotropy and orbital moments", "method": {"name": "r²SCAN with spin–orbit coupling, in the projected form, by second variation, without the spins' canting", "program": "dft", "known_error": "On insulators with first-row d³ or high-spin d⁵ ions in our tests, it missed the measured anisotropy by up to 0.35 meV per magnetic atom. On eight of those in the DFT code, second variation missed by up to 0.13 meV, which was half of that crystal's measured value, and gave the wrong sign for one with a tiny anisotropy. r²SCAN has no unique form for spins that can tilt. On 60 random magnets with small cells, in the DFT code but with older PAW data and coarser k-meshes, the spin–orbit part in its multicollinear form, which we trust less, differed from the projected form's by a median of 21%, and had the other sign for 6."}, "notes": ["These values belong to the calculated collinear order, which may well not be the real one, and another order would have others.", "Spin–orbit coupling is added to the collinear state by second variation. In r²SCAN the spin moments within atomic spheres are Mn ±4.15 μB. This calculation leaves out the U, so its moments and gap differ from the ground state's. Without spin–orbit coupling, and on a rough k-mesh, the gap is about 2.7 eV.", "The anisotropy is for 0 K, and includes the dipolar energy.", "The remaining notes are on the crystal's structure and ground state.", "In our tests on oxides of divalent Mn or Ni, the gap in r²SCAN with a U was mostly too narrow, by up to 1.8 eV.", "r²SCAN+U can choose the wrong magnetic order, or give one to a crystal that really has none."], "caution": "Some of these results are doubtful; see the notes after them.", "values": {"anisotropy_constant_MJ_per_m3": 0.18, "anisotropy_energy_meV_per_magnetic_atom": 0.065, "easy_axis": "[1 0 0.77]", "hard_axis": "b", "direction_is_clear_of_the_known_error": false}, "structure": {"cell": {"a": 5.305, "b": 5.488, "c": 9.391, "beta": 124.33}, "sites": [["Mn", "4e", 0.2554, 0.0458, 0.7479], ["Sc", "2a", 0, 0, 0], ["Ta", "2d", 0.5, 0, 0.5], ["O", "4e", 0.1371, 0.0607, 0.2582], ["O", "4e", 0.2489, 0.6792, 0.0603], ["O", "4e", 0.3965, 0.1937, 0.069]], "relaxed_in": "r²SCAN+U (U = 1.7 eV on Mn)", "starting_structure": "a calculated one from the Alexandria database"}, "ground_state": {"method": "r²SCAN+U", "program": "dft", "energy_above_hull_meV_per_atom": 25, "magnetic_order": "antiferromagnetic"}, "notes_on_the_results": {"notes": ["In the calculated order, spins are opposed in all of the Mn–Mn pairs at 3.76 Å and in 2/3 at 3.87 Å. The real crystal's pattern can be another.", "The easiest direction comes out as [1 0 0.77]. Spins along [1 0 −0.16] cost 0.065 meV per magnetic atom more, and along b, the hardest, 0.084. The barrier between the first two is K = 0.184 MJ/m³. In our tests on insulators semilocal functionals have missed by as much as this K, so which direction is easiest is in some doubt.", "In meV per magnetic atom, the energy along [1 0 −0.16] less that along [1 0 0.77] is made of −0.004 from spin–orbit coupling in second variation and +0.069 from the dipolar fields between the atoms (without a sample's shape). Half the change in each element's spin–orbit energy is Mn −0.007, Sc +0.000, Ta +0.000, O +0.003. That splits what two elements cause together equally between them, and would add up to the first part if second order were exact.", "Orbital moments projected on orthogonalised (Löwdin) atomic orbitals are all under 0.002 μB.", "The dipolar part is summed over the spin density of the run without spin–orbit coupling. It leaves out each atom's field on itself, taking an atom to be all the points that lie nearest to it. With touching spheres as the atoms, it would be +0.073 meV per magnetic atom, in place of +0.069.", "In its projected form, r²SCAN sees the spin density only along the direction that is being tested, so a tilt of the spins away from that direction has no exchange field. Symmetry lets the spins cant when they lie along some of these directions. The projected form leaves out the energy of that canting, which can exceed the whole anisotropy, and reverse its sign. Second variation in the multicollinear form, which includes canting but can also give an ion a false anisotropy, above all one of spin ½, would make the whole energy along [1 0 −0.16] less that along [1 0 0.77] +0.052 meV per magnetic atom, in place of +0.065.", "The finest k-mesh has 432 points, with a smearing of 0.05 eV. The directions are compared by their free energies at that smearing. The PAW data and the cutoff, of 594 eV, are the defaults of the DFT code.", "The remaining notes are on the crystal's structure and ground state.", "Another structure of this formula, one from our own calculations in space group R3, lies 23 meV per atom below the crystal."]}, "run_times": {"this_property": ["r²SCAN single point (20 atoms, 54 k-points, spin-polarised): 27 s on 8 vCPUs (Intel Xeon).", "NumPy and SciPy, dipolar sum over the spin density: 12 s on 8 vCPUs (Intel Xeon).", "r²SCAN single point with force-theorem magnetic anisotropy, continued from the converged state, 2 runs (20 atoms, 54 k-points, 432-point k-mesh for the non-self-consistent bands, spin-polarised): 4.3 to 5.5 min each on 8 vCPUs (Intel Xeon).", "Together these used 83 vCPU-minutes."]}}